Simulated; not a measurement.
{"formula": "YSi0.733Ga0.267", "space_group": "Cmcm", "property": "random alloy", "of": {"alloy": "YSi1-xGax", "x": 0.267}, "method": {"name": "r²SCAN on a special quasirandom cell of 60 atoms, at 0 K and without the entropy of mixing", "program": "The DFT code, and icet 4.0 for the arrangement", "known_error": "We have no test on such alloys, and in our tests on eight alloys of two metals, the mixing energy missed the measured or fitted one by 17 meV per atom on average, and by 48 in Cu–Au."}, "notes": ["The cell's spins were started in the ferromagnetic order that was found for YGa. No other start was tried, so a lower state may exist, and a real alloy's spins may be disordered. The mixing energy is taken from each end member's own lowest state, which for YSi has no moments.", "The distances are means over each shared site's 2 nearest atoms.", "The formation energy is relative to hcp Y (ferromagnetic in r²SCAN, unlike the real metal; the moments lower that metal by about 40 meV per Y atom), α-Ga and diamond Si."], "values": {"mixing_energy_meV_per_atom": -12.3, "interaction_parameter_eV_per_shared_site": -0.126, "formation_energy_eV_per_atom": -0.876, "net_spin_moment_μB_per_atom": 0.0, "density_g_per_cm3": 4.77, "volume_Å3_per_atom": 22.29, "volume_above_vegards_law_percent": 0.0, "mean_nearest_neighbour_distances_Å": {"Si–Si": 2.5, "Si–Ga": 2.53, "Ga–Ga": 2.56}}, "structure": {"cell": {"a": 4.299, "b": 10.648, "c": 3.895}, "sites": [["Y", "4c", 0, 0.1405, 0.25], [{"Si": 0.733, "Ga": 0.267}, "4c", 0, 0.4252, 0.25]], "relaxed_in": "r²SCAN", "starting_structure": "one between the relaxed YSi and YGa, both begun in the structure of YSi, which is a calculated one from the Materials Project"}, "ground_state": {"method": "r²SCAN", "program": "dft", "energy_above_hull_meV_per_atom": 1}, "notes_on_the_results": {"notes": ["Among measured and predicted phases the hull is of Y2GaSi (P2_1/m) and YSi (Cmcm), and lies 13 meV per atom below the end members in this structure, from which the mixing energy is taken.", "The mixing energy takes the end members on the cell's own k-points, and would be −12.3 meV per atom with them on their usual meshes. In our tests on small cells of metals, the k-points left errors of up to 4 meV per atom in the mixing energy.", "The structure is the supercell's average, in YSi's symmetry, and the atoms lie up to 0.04 Å from its sites. A learned potential took the relaxation's first steps, and DFT finished it."]}, "run_times": {"this_property": ["r²SCAN single point, 10 runs: from 2 s (4 atoms, 120 k-points, spin-polarised) to 20 s (8 atoms, 210 k-points, spin-polarised, light settings) on 4 vCPUs, summing to 74 s.", "r²SCAN single point, 3 runs: from 5 s (8 atoms, 256 k-points, spin-polarised, light settings) to 10 s (4 atoms, 1,200 k-points) on 16 vCPUs (AMD EPYC), summing to 22 s.", "r²SCAN relaxation (4 atoms, 448 k-points, 5 steps): 7 s on 4 vCPUs (Intel Xeon 6975P-C).", "r²SCAN relaxation (4 atoms, 2,496 k-points, 5 steps): 12 s on 16 vCPUs (Intel Xeon).", "r²SCAN single point with band energies (4 atoms, 480 k-points, bands at 401 k-points): 8 s on 4 vCPUs (AMD EPYC 9R45).", "The learned potential PET-MAD, first guess at the structure, which DFT may not use (4 atoms): 15 s on 4 vCPUs (AMD EPYC).", "r²SCAN single point, 9 runs: from 6 s (4 atoms, 320 k-points, light settings) to 22 s (4 atoms, 320 k-points, spin-polarised, light settings) on 4 vCPUs (AMD EPYC), summing to 98 s.", "r²SCAN single point, 4 runs (spin-polarised): from 9 s (8 atoms, 192 k-points, light settings) to 16 min (60 atoms, 80 k-points) on 16 vCPUs (AMD EPYC), summing to 16 min.", "r²SCAN relaxation, 4 runs: from 11 s (4 atoms, 400 k-points, spin-polarised, 4 steps) to 18 min (60 atoms, 36 k-points, spin-polarised, 4 steps) on 16 vCPUs (AMD EPYC), summing to 19 min.", "r²SCAN relaxation (4 atoms, 400 k-points, 4 steps): 10 s on 4 vCPUs (AMD EPYC).", "r²SCAN single point with band energies (4 atoms, 2,160 k-points, bands at 347 k-points, spin-polarised): 19 s on 16 vCPUs (AMD EPYC).", "The learned potential PET-OMat, relaxations of the shaken end members, with the choice of their supercell (60 atoms): 25 s on 4 vCPUs (AMD EPYC).", "icet and the learned potential PET-OMat, search for a special quasirandom structure, and its relaxation to start DFT from (60 atoms): 26 s on 4 vCPUs (AMD EPYC).", "Together these used 10 vCPU-hours.", "Its runs, timed or not, include those on its pure end members."]}}